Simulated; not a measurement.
{"formula": "Ba2GdInSe5", "space_group": "Cmc2_1", "property": "a calculation that gave no result", "of": "the band gap in LAK, TASK, mTASK or HLE17, semilocal stand-ins for a hybrid", "method": {"name": "a meta-GGA made for gaps, starting from the crystal as relaxed in r²SCAN+rVV10", "program": "VASP 6.6.1", "settings": {"functional": "HLE17"}, "in_general": "Each meta-GGA is self-consistent on the ground state's structure and magnetic order, without spin–orbit coupling. Against measured gaps, our mean signed errors for s–p semiconductors and for insulators over 4.5 eV were: TASK +0.1 and −0.5 eV, mTASK +0.4 and +0.5, LAK −0.2 and −2.4, HLE17 −0.3 and −1.7, and r²SCAN −0.6 and −2.5. All were low for oxides with empty d shells, and TASK averaged −0.7 in oxides and fluorides. VASP gives the levels, and our own scripts find the band edges. Any check in GPAW calls Libxc through a wrapper of our own for LAK and HLE17, and makes some of its PAW files afresh."}, "notes": ["Its times may leave out other runs that it had begun."], "structure": {"cell": {"a": 4.289, "b": 18.856, "c": 13.31}, "sites": [["Ba", "4a", 0, 0.1169, 0], ["Ba", "4a", 0, 0.1318, 0.3677], ["Gd", "4a", 0, 0.2106, 0.6645], ["In", "4a", 0, 0.4483, 0.2447], ["Se", "4a", 0, 0.049, 0.6316], ["Se", "4a", 0, 0.291, 0.0228], ["Se", "4a", 0, 0.3136, 0.3144], ["Se", "4a", 0, 0.3576, 0.6813], ["Se", "4a", 0, 0.4949, 0.9164]], "relaxed_in": "r²SCAN+rVV10", "starting_structure": "a measured one from the Crystallography Open Database"}, "notes_on_the_results": {"notes": ["It was stopped before it finished."]}, "run_times": {"this_calculation": ["VASP, HLE17 ground state and band-edge search, including its r²SCAN start, unfinished (36 atoms, 12 k-points, spin-polarised): 8.0 h on 60 vCPUs (Intel Xeon)."]}}